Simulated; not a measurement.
{"formula": "MgRh2In2", "space_group": "P4/mbm", "property": "electric field gradients and quadrupole couplings", "method": {"name": "r²SCAN", "program": "dft", "known_error": "In our tests on 74 crystals, 83 quadrupole couplings of various elements lay typically 10% from the measured ones, and within 25% four times in five, though small ones can be far off."}, "notes": ["The gradients are for atoms at rest. Vzz is the tensor's principal value of largest size. A coupling is the size of eQVzz/h, for the isotope's tabulated quadrupole moment Q (Stone, IAEA, INDC(NDS)-0833, 2021).", "Spin–orbit coupling is left out, which can move the gradients at and beside In. In our tests it moved some heavy elements' by next to nothing, and Bi's in Bi₂Se₃ by over half."], "caution": "Some of these results are doubtful; see the notes after them.", "values": {"sites": {"Mg": {"Vzz_1e21_V_per_m2": 2.67, "asymmetry": 0.0, "isotope": "25Mg", "quadrupole_coupling_size_MHz": 12.8, "highest_NQR_line_MHz": 3.85}, "Rh": {"Vzz_1e21_V_per_m2": 1.84, "asymmetry": 0.88}, "In": {"Vzz_1e21_V_per_m2": -8.56, "asymmetry": 0.57, "Vzz_axis": "at right angles to c", "isotope": "115In", "quadrupole_coupling_size_MHz": 160, "highest_NQR_line_MHz": 25.9}}}, "structure": {"cell": {"a": 7.466, "c": 3.204}, "sites": [["Mg", "2a", 0, 0, 0], ["Rh", "4g", 0.1461, 0.6461, 0], ["In", "4h", 0.348, 0.848, 0.5]], "relaxed_in": "r²SCAN", "starting_structure": "a calculated one from the Alexandria database"}, "ground_state": {"method": "r²SCAN", "program": "dft", "energy_above_hull_meV_per_atom": 69, "magnetic_order": "none"}, "notes_on_the_results": {"notes": ["By Löwdin's projections, In's p orbital along the axis of Vzz holds 0.80 electrons, and the two across it 0.79 each on average. These counts move charge from anions to cations, so they compare only between sites with like neighbours, and to about 0.03 electron. In our tests an imbalance of under 0.2 electron followed the gradient poorly.", "At Mg and Rh, a coarser mesh of k-points may change the gradient by up to a quarter, or by 0.04 × 10²¹ V/m² where it is small.", "Where the asymmetry is near 1, Vzz's sign and axis say little.", "The remaining notes are on the crystal's structure and ground state.", "Another structure of this formula, one from Alexandria in space group Imma, lies 57 meV per atom below the crystal."]}, "run_times": {"this_property": ["r²SCAN single point with electric field gradients, 2 runs (10 atoms): 12 s (1,078 k-points) and 18 s (2,176 k-points) on 16 vCPUs (AMD EPYC).", "r²SCAN single point (10 atoms, 500 k-points): 42 s on 4 vCPUs (Intel Xeon).", "Together these used 11 vCPU-minutes."]}}